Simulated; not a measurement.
{"series": "P in place of the Ge on the dangling bonds in a stack of GeO₂ on Ge(001)", "what_changes": "the site", "about": "These values are gathered from the members' own records, and the series may have further members that aren't given here. A pair of members is compared in the methods that have both. The methods disagree on it if two put it in opposite orders, each by more than any stated margin, and it's otherwise too close to tell if one is within that margin. Signs are counted likewise. A percentage is null where the mean size is within the margin. Agreement between methods doesn't show that they're right.", "quantities": [{"quantity": "the energy that passivation takes up, in eV, with atoms exchanged with their elements and the Fermi level at mid-gap in Ge", "methods_and_checks": ["Plane-wave PAW DFT, with waves that fade out about a cutoff of 510 eV and end at 561, the one k-point (¼, ¼, ¼) and 0.01 eV of Gaussian smearing. The meta-GGA r²SCAN and the screened hybrid HSE06 each relaxed all the atoms, at a fixed lattice. The learned potential PET-MAD proposed the forms. Each defect is in its lowest held charge, and a group such as OH is whole unless a note says otherwise. A layer's band edges are calculated apart, in the same functional on a k-mesh, and lined up by the potential at its inner atoms. They are the bulk material's, and lack a thin layer's confinement, though a monolayer's are those of the lone sheet. A crystal's have r²SCAN's shift from spin–orbit coupling, which nothing else has, and a glass's lie in the tails of its bands. Against 10 measured activation energies of H₂'s reaction with dangling bonds and of the H's loss, with zero-point terms, HSE06 was 0.35 eV off on average (16% of their size). That missed our marks, but beat predicting no change between like cases. The others' mean misses were: HISS 0.36 eV (17%), r²SCAN 0.39 eV (18%). At the Si and Ge of a channel, its barriers counted from H₂ in the gas were on average 0.33 eV too low (21%), and its energies to free an H atom 0.48 eV too high (18%). Some of the measured barriers count from H₂ dissolved in the oxide, which could move that first error by 0.1 eV (6%) either way. Those are all in Si, SiGe, SiC or SiO₂, and no other material's, passivant's or step's energy was checked. r²SCAN's anharmonic X–H stretches were on average 2.6% from 12 measured ones, some of them on free surfaces. That failed our check, as it did no better between like cases than predicting no change. Against 10 measured levels of dangling bonds at Si and SiC under SiO₂, HSE06 was 0.58 eV off on average (28% of the gap). That failed our check, as it did no better between like cases than predicting no change. On Si its +1/0 levels were on average 0.31 eV too low (28%), and its 0/−1 levels 0.13 eV too high (12%). On SiC those of a C adatom over a second-layer C, which may not be the measured centre, were 2.01 eV too high (62%). Against 46 measured levels of main-group defects in bulk crystals, placed in the middle of such stacks' channels, HSE06 gave a value for 43, and was 0.13 eV off on average (7% of the gap). That missed our marks, but beat predicting no change between like cases. Against 24 measured levels of transition metals placed likewise, HSE06 was 0.18 eV off on average (13% of the gap). That passed our check. Against 9 measured levels in insulators, which are less surely assigned, HSE06 gave a value for 7, and was 0.54 eV off on average (8% of the insulator's calculated gap), mostly too low. That missed our marks, but beat predicting no change between like cases. Against 36 measured valence offsets at insulators, HSE06 was 0.73 eV off on average (36% of their size), mostly too low. That missed our marks, but beat predicting no change between like cases. HSE06's isotropic hyperfine couplings were a median of 22% from 9 measured ones. That missed our marks, but beat predicting no change between like cases. For GeO₂ on Ge(001), the HSE06 barrier for holes from Ge into amorphous GeO₂, as a mean over its interfaces, is 0.64 eV (16%) under the median of 3 laboratories' measurements, which span 0.9 eV. "], "members": [{"member": "a dangling bond on Ge, backed by three Ge, at H102, 1.4 Å into the Ge from interface 2, Ge(001) under GeO₂", "note": "At mid-gap HSE06 has the charge −1 when bare, and 0 with the passivant.", "HSE06": -0.35, "HISS": -0.43, "r²SCAN": -0.32}, {"member": "a dangling bond on Ge, backed by three Ge, at H98, 0.8 Å into the Ge from interface 1, Ge(001) under GeO₂", "note": "At mid-gap HSE06 has the charge −1 when bare, and 0 with the passivant.", "HSE06": -0.7, "HISS": -0.83, "r²SCAN": -0.64}, {"member": "a dangling bond on Ge, backed by three O, at H104, 3.6 Å into the amorphous GeO₂ from interface 2, Ge(001) under GeO₂", "note": "Bare: In r²SCAN charge 0 lies 0.48 eV lower, by its relaxation alone, once the defect has moved to a site nearby, which isn't counted here.", "HSE06": -1.65, "HISS": -1.74, "r²SCAN": -1.47}, {"member": "a dangling bond on Ge, backed by two Ge and one O, at H99, 0.8 Å into the Ge from interface 1, Ge(001) under GeO₂", "note": "At mid-gap HSE06 has the charge −1 when bare, and 0 with the passivant.", "HSE06": -0.63, "HISS": -0.72, "r²SCAN": -0.54}], "agreement": {"margin": 0.05, "all methods": {"on_each_member's_sign": {"agree": 4, "disagree": 0}, "on_each_pair's_order": {"agree": 6, "disagree": 0}}, "HISS against HSE06": {"on_each_member's_sign": {"agree": 4, "disagree": 0}, "on_each_pair's_order": {"agree": 6, "disagree": 0}, "mean_difference": -0.0975, "mean_absolute_difference_as_percent_of_the_mean_size": 11.7, "mean_absolute_difference_in_changes_between_members_as_percent_of_their_mean_size": 3.8}, "r²SCAN against HSE06": {"on_each_member's_sign": {"agree": 4, "disagree": 0}, "on_each_pair's_order": {"agree": 6, "disagree": 0}, "mean_difference": 0.09, "mean_absolute_difference_as_percent_of_the_mean_size": 10.8, "mean_absolute_difference_in_changes_between_members_as_percent_of_their_mean_size": 12.1}}}, {"quantity": "the level +1/0 with the passivant, in eV over the valence edge of Ge", "methods_and_checks": ["Plane-wave PAW DFT, with waves that fade out about a cutoff of 510 eV and end at 561, the one k-point (¼, ¼, ¼) and 0.01 eV of Gaussian smearing. The meta-GGA r²SCAN and the screened hybrid HSE06 each relaxed all the atoms, at a fixed lattice. The learned potential PET-MAD proposed the forms. Each defect is in its lowest held charge, and a group such as OH is whole unless a note says otherwise. A layer's band edges are calculated apart, in the same functional on a k-mesh, and lined up by the potential at its inner atoms. They are the bulk material's, and lack a thin layer's confinement, though a monolayer's are those of the lone sheet. A crystal's have r²SCAN's shift from spin–orbit coupling, which nothing else has, and a glass's lie in the tails of its bands. Against 10 measured activation energies of H₂'s reaction with dangling bonds and of the H's loss, with zero-point terms, HSE06 was 0.35 eV off on average (16% of their size). That missed our marks, but beat predicting no change between like cases. The others' mean misses were: HISS 0.36 eV (17%), r²SCAN 0.39 eV (18%). At the Si and Ge of a channel, its barriers counted from H₂ in the gas were on average 0.33 eV too low (21%), and its energies to free an H atom 0.48 eV too high (18%). Some of the measured barriers count from H₂ dissolved in the oxide, which could move that first error by 0.1 eV (6%) either way. Those are all in Si, SiGe, SiC or SiO₂, and no other material's, passivant's or step's energy was checked. r²SCAN's anharmonic X–H stretches were on average 2.6% from 12 measured ones, some of them on free surfaces. That failed our check, as it did no better between like cases than predicting no change. Against 10 measured levels of dangling bonds at Si and SiC under SiO₂, HSE06 was 0.58 eV off on average (28% of the gap). That failed our check, as it did no better between like cases than predicting no change. On Si its +1/0 levels were on average 0.31 eV too low (28%), and its 0/−1 levels 0.13 eV too high (12%). On SiC those of a C adatom over a second-layer C, which may not be the measured centre, were 2.01 eV too high (62%). Against 46 measured levels of main-group defects in bulk crystals, placed in the middle of such stacks' channels, HSE06 gave a value for 43, and was 0.13 eV off on average (7% of the gap). That missed our marks, but beat predicting no change between like cases. Against 24 measured levels of transition metals placed likewise, HSE06 was 0.18 eV off on average (13% of the gap). That passed our check. Against 9 measured levels in insulators, which are less surely assigned, HSE06 gave a value for 7, and was 0.54 eV off on average (8% of the insulator's calculated gap), mostly too low. That missed our marks, but beat predicting no change between like cases. Against 36 measured valence offsets at insulators, HSE06 was 0.73 eV off on average (36% of their size), mostly too low. That missed our marks, but beat predicting no change between like cases. HSE06's isotropic hyperfine couplings were a median of 22% from 9 measured ones. That missed our marks, but beat predicting no change between like cases. For GeO₂ on Ge(001), the HSE06 barrier for holes from Ge into amorphous GeO₂, as a mean over its interfaces, is 0.64 eV (16%) under the median of 3 laboratories' measurements, which span 0.9 eV. "], "members": [{"member": "a dangling bond on Ge, backed by three O, at H104, 3.6 Å into the amorphous GeO₂ from interface 2, Ge(001) under GeO₂", "note": "Bare: In r²SCAN charge 0 lies 0.48 eV lower, by its relaxation alone, once the defect has moved to a site nearby, which isn't counted here.", "HSE06": -0.8, "HISS": -0.59, "TASK": -0.84, "r²SCAN": -0.91}, {"member": "a dangling bond on Ge, backed by two Ge and one O, at H99, 0.8 Å into the Ge from interface 1, Ge(001) under GeO₂", "HSE06": -0.57, "HISS": -0.43, "TASK": -0.7}], "agreement": {"margin": 0.05, "HISS against HSE06": {"on_each_member's_sign": {"agree": 2, "disagree": 0}, "on_each_pair's_order": {"agree": 1, "disagree": 0}, "mean_difference": 0.175, "mean_absolute_difference_as_percent_of_the_mean_size": 25.5, "mean_absolute_difference_in_changes_between_members_as_percent_of_their_mean_size": 30.4}, "TASK against HSE06": {"on_each_member's_sign": {"agree": 2, "disagree": 0}, "on_each_pair's_order": {"agree": 1, "disagree": 0}, "mean_difference": -0.085, "mean_absolute_difference_as_percent_of_the_mean_size": 12.4, "mean_absolute_difference_in_changes_between_members_as_percent_of_their_mean_size": 39.1}}}]}